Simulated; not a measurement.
{"formula": "Al17O21N3", "space_group": "P1", "property": "point defect", "of": {"defect": "interstitial H"}, "method": {"name": "r²SCAN supercell at one k-point, searched from several starting structures in PBEsol, corrected for its size, and set against HSE06's band edges", "program": "VASP 6.6.1, with our DFT code for the band edges and the permittivity, and pydefect 0.10.1 for the correction", "known_error": "Hydrogen's levels were 0.07 eV from measured ones on average in eight semiconductors, though in wide gaps it came out deep where a shallow state is also seen; formation energies were 0.5 eV off for Schottky and Frenkel pairs, nearly all in halides, and a like calculation of neutral oxygen vacancies was 0.8 eV off."}, "notes": ["Charges from +1 to −1 were calculated, in a supercell of 82 atoms whose images lie 9.6 Å apart. There, at one mean-value k-point, away from Γ, VASP relaxed twelve defect structures with PBEsol, and then, with r²SCAN, the best at each charge that the defect held. A relaxation stops, often at its first step in the second functional, once it is predicted to gain under 4 meV more in the first or 8 meV in the second, and that gain is counted. One that runs out of steps may have up to 50 meV left. The size correction (after Kumagai and Oba) uses a static permittivity of 8.9 to 9.5 by axis.", "Only its likeliest places were calculated, so a lower one may have been missed. Only the nearest neighbours are listed, so longer bonds may be left out. HSE06 often makes so wide a gap too narrow, by a few tenths of an eV or, in the widest, by over 2 eV, so levels may lie further from one edge or both than is given, and one just inside the true gap may be missed. The edges' error also passes into the formation energies of charged states, and of those with a shallow or localised carrier.", "The remaining notes are on the crystal's structure and ground state.", "The gap in r²SCAN is typically 20 to 30% too narrow, by our tests."], "caution": "Some of these results are doubtful; see the notes after them.", "structure": {"cell": {"a": 5.656, "b": 7.923, "c": 9.643, "alpha": 66.24, "beta": 73, "gamma": 89.6}, "sites": [["Al", "1a", 0, 0, 0], ["Al", "1a", 0.0035, 0.9971, 0.5058], ["Al", "1a", 0.0824, 0.7012, 0.8335], ["Al", "1a", 0.1705, 0.1707, 0.6706], ["Al", "1a", 0.1809, 0.6571, 0.1637], ["Al", "1a", 0.2632, 0.6252, 0.5082], ["Al", "1a", 0.3358, 0.3366, 0.8489], ["Al", "1a", 0.3517, 0.3309, 0.3306], ["Al", "1a", 0.419, 0.0327, 0.1677], ["Al", "1a", 0.5026, 0.9963, 0.5072], ["Al", "1a", 0.5951, 0.9652, 0.8413], ["Al", "1a", 0.6521, 0.6619, 0.6833], ["Al", "1a", 0.6692, 0.6589, 0.1627], ["Al", "1a", 0.744, 0.3687, 0.505], ["Al", "1a", 0.8243, 0.3295, 0.8465], ["Al", "1a", 0.8287, 0.8228, 0.3447], ["Al", "1a", 0.9233, 0.294, 0.1779], ["O", "1a", 0.0096, 0.2475, 0.0021], ["O", "1a", 0.0145, 0.2391, 0.5029], ["O", "1a", 0.1456, 0.904, 0.1723], ["O", "1a", 0.1682, 0.4164, 0.1891], ["O", "1a", 0.1678, 0.4046, 0.6833], ["O", "1a", 0.1694, 0.9242, 0.6612], ["O", "1a", 0.3206, 0.089, 0.843], ["O", "1a", 0.3272, 0.0814, 0.3427], ["O", "1a", 0.338, 0.5754, 0.8327], ["O", "1a", 0.3429, 0.5828, 0.3256], ["O", "1a", 0.4944, 0.7577, 0.0202], ["O", "1a", 0.504, 0.2407, 0.9958], ["O", "1a", 0.6619, 0.4175, 0.6837], ["O", "1a", 0.6679, 0.4205, 0.1813], ["O", "1a", 0.6804, 0.9111, 0.6662], ["O", "1a", 0.6897, 0.9046, 0.1726], ["O", "1a", 0.8415, 0.0676, 0.3468], ["O", "1a", 0.8399, 0.5764, 0.8219], ["O", "1a", 0.8477, 0.5951, 0.326], ["O", "1a", 0.9982, 0.7589, 0.5003], ["O", "1a", 1.0001, 0.7455, 0.0138], ["N", "1a", 0.4823, 0.2355, 0.5063], ["N", "1a", 0.5239, 0.7585, 0.506], ["N", "1a", 0.8615, 0.0944, 0.8359]], "relaxed_in": "r²SCAN", "starting_structure": "a calculated one from the Materials Project"}, "values": {"host_band_gap_eV": 5.87, "stable_charges": [1, -1], "further_charges_may_be_stable": true, "transition_levels": [{"charges": "+1/-1", "above_valence_band_eV": 4.07, "below_conduction_band_eV": 1.8}], "formation_energy_with_fermi_level_at_valence_band_top_eV": {"+1": -1.73, "-1": 6.41}, "formation_energy_with_fermi_level_in_mid_gap_eV": 1.21, "growth_for_these_energies": {"favours_the_defect": "most", "chemical_potentials_from_elements_at_0_K_eV": {"H": -0.71}, "in_equilibrium_with": ["H₂ gas at 1000 K and 1 bar"]}}, "ground_state": {"method": "r²SCAN", "program": "our DFT code", "energy_above_hull_meV_per_atom": 52, "magnetic_order": "none"}, "notes_on_the_results": {"notes": ["Aligned by the mean electrostatic potential, HSE06's valence-band top lies 0.80 eV below r²SCAN's, and its conduction-band bottom 0.07 eV above r²SCAN's, whose gap is 4.99 eV with the supercell's settings. Unless it is said below, a deep level stays put while those edges move, so its depth changes by that edge's shift.", "The level (+1/−1) is where those two charges cross, but the charge 0 may be stable between them, since the search for a trapped electron found only one that has at most a quarter of its orbital on any one atom, and whose depth this method can't give. Such a carrier can still be a small polaron that one atom shares with its neighbours. By r²SCAN or r²SCAN+rVV10, with the self-interaction taken out, most that we examined had over two thirds of their orbital on seven atoms. The charge of −1 may not be stable at all, since the state at a charge of 0 may lie lower.", "At a charge of +1, it has 1 O at 1.00 Å. At a charge of −1, it has 2 Al at 1.55 to 1.60 Å.", "These further numbers aren't settled. A state at a charge of 0 isn't counted, since a carrier might trap itself more deeply. If it is counted, then by r²SCAN's own states, at +1, 0 and −1, the metastable (+1/0) lies 0.29 eV below the conduction-band bottom. At a charge of 0 the search for a trapped electron found one that is bound by 0.40 eV, but only 24% of it lies on its leading atom. The distortion that traps the electron costs 2.30 eV, so that its light would peak at 3.17 eV.", "H₂ is taken as no richer than at 1000 K and 1 bar, and all else is at 0 K. Steam and hydrogen's other gaseous compounds are counted only as solids at 0 K, so in a crystal that hydrogen reduces easily the true formation energy is higher. With the Fermi level less than 1.73 eV above the valence-band top its energy is below zero, so it would form until it had pushed the Fermi level back."]}, "run_times": {"this_property": ["Our DFT code, r²SCAN single point (41 atoms, 36 k-points): 31 s on 4 vCPUs (Intel Xeon 6975P-C).", "Our DFT code, HSE06 single point with band energies (41 atoms, 16 k-points, bands at 2 k-points): 3.2 min on 16 vCPUs (AMD EPYC).", "Our DFT code, r²SCAN single point with band energies (41 atoms, 54 k-points, bands at 4 k-points): 38 s on 4 vCPUs (AMD EPYC 9R45).", "Our DFT code, r²SCAN DFPT Γ-point phonons, permittivity and Born charges with their ground state (41 atoms, 36 k-points, further k-points of its own for the field's response): 2.4 min on 16 vCPUs (AMD EPYC).", "pydefect, finite-size charge corrections, 15 runs: 2 to 4 s each on 4 vCPUs (AMD EPYC), summing to 42 s.", "Its runs, timed or not, include those on the perfect crystal, and any on an element, but not those behind its hull of competing phases."]}}